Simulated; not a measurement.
{"material": "amorphous SiO₂/largely crystalline HfO₂ with an oxide layer of 75% Ca and 25% Zr", "family": "dipole layers between amorphous silica and largely crystalline hafnia", "design": {"dopant": "Ca", "codopant": "Zr", "share": 25}, "added_cations_1e14_per_cm2": {"Ca": 5.44, "Zr": 1.81}, "method": "Learned potentials made this structure. NEP89 quenched the two films, and PET-MAD relaxed them, and then, with every mass set to 25 u, melted the middle of the stack at 5000 K, held it at 3200 K for 4.5 ps, cooled it to 1400 K in 9 ps and then to 100 K, and relaxed it. r²SCAN at 500 eV (PAW, Γ point, dipole correction) then relaxed it for up to 12 steps, towards 0.12 eV/Å. Atoms tagged 0 stayed where the potentials put them, and those tagged 2 moved as one body. The undoped stacks' and crystalline oxides' values were calculated beforehand in the DFT code, with the same PAW files. A threshold shift is the vacuum step of a blank, which is the same stack with a layer of HfO₂, less this stack's.", "check_against_measurements": "This method missed its check: for six elements, differences between mean shifts were 0.32 V off, where 0.25 was allowed and predicting no change gives 0.44. That supports a large change's direction, and not its size. The other quantities are unchecked. No measured shift was compared for Ca. No measured shift was compared for Zr.", "limits": "There is no silicon channel, gate metal or fixed charge, and the layer was put at the interface by hand. The potentials have no explicit long-range electrostatics. PET-MAD's energies favour large dipoles more than r²SCAN's do, so it probably exaggerates differences between layers. The slab's free faces can set its gap. The melt's height is fixed by an assumed volume for each oxide, which the added thickness mostly repeats.", "note": "This is one small glass. Its step scatters from glass to glass by 0.6 to 1.2 V, depending on the layer, so only the mean of many is a prediction. A state's shares are as the DFT code divides it among the atoms, and another division would give other shares.", "zero_of_the_shifts": "The blank only adds HfO₂ to HfO₂, which should shift nothing, yet its vacuum step lies 0.26 ± 0.05 V from that of the stack with no layer, for an unknown cause. So the zero of these shifts is unsure by about that much, and those from the blank were mostly more negative than the measured ones.", "threshold_shift_of_all_cells_V": {"mean": -0.646, "standard_error": 0.07, "cells": 127, "mean_from_the_stack_with_no_layer": -0.382}, "r2SCAN": {"vacuum_step_hafnia_less_silica_eV": -2.011, "slab_gap_eV": 3.607, "highest_filled_state_shares": {"O": 0.94, "Si": 0.05, "Hf": 0.0, "Ca": 0.01, "Zr": 0.0}, "lowest_empty_state_shares": {"O": 0.4, "Si": 0.0, "Hf": 0.6, "Ca": 0.0, "Zr": 0.0}, "threshold_shift_V": 0.452, "largest_force_left_eV_per_angstrom": 0.066, "dopants": {"Ca": {"effective_coordination_number": 4.55, "oxygen_bond_angstrom": 2.327, "share_of_its_oxygens_on_Si": 0.64, "share_of_its_oxygens_on_Hf": 0.45}, "Zr": {"effective_coordination_number": 5.23, "oxygen_bond_angstrom": 2.102, "share_of_its_oxygens_on_Si": 0.64, "share_of_its_oxygens_on_Hf": 0.45}}, "Si_O_Si_bridges": 40, "oxygens_on_one_Si": 16, "O_O_bonds": 0}, "structure_from_the_learned_potentials": {"cell_angstrom": [10.5, 10.5, 29.0], "elements": "O O Si O O O O Si Si O O Si O O O Si O O Si Si Si O O Si O O O Si O O Si Si O O O O O Si Si O O O Si Si O O Si O O Si O O O O O O O O O Si O Si Si O O O O Si Si O O Si O Hf O Hf O Hf Hf O O Hf Hf O O O O Hf O O O O O O O Hf O Hf O Hf O Hf O O Hf O O Hf O O O Hf O Hf O O O O O Hf O O O Hf O O O O Hf Hf O Hf Hf Hf O O O Hf O O O O O Hf Ca O O Zr O O Ca O Zr Ca Ca Ca O O Ca O O O", "tags": "011101000101001110010010000011001100010010101110111010100001101011110111112211121121222211222112111112122111222222221111121112121221121222211222111111111111111111", "positions_angstrom": [[2.293, 9.936, 7.291], [7.626, 0.474, 10.275], [7.972, 8.232, 15.251], [2.622, 5.845, 10.772], [10.026, 10.475, 7.496], [2.839, 10.309, 15.619], [7.614, 9.796, 6.187], [3.198, 8.731, 6.697], [0.568, 2.601, 8.764], [4.077, 1.532, 12.945], [9.346, 1.275, 5.399], [4.675, 1.959, 11.52], [1.461, 1.271, 8.772], [9.196, 4.045, 5.531], [8.616, 2.489, 11.766], [6.422, 5.752, 9.909], [9.099, 7.641, 16.263], [6.15, 9.936, 8.343], [1.002, 10.329, 8.191], [7.406, 3.609, 11.611], [3.392, 6.002, 7.573], [3.493, 7.612, 7.85], [6.902, 6.46, 17.773], [0.441, 7.893, 5.896], [5.853, 1.203, 6.381], [0.282, 7.858, 7.538], [1.754, 5.787, 7.64], [6.083, 5.442, 6.838], [6.771, 6.91, 10.996], [4.971, 0.6, 10.619], [0.398, 6.431, 8.348], [9.341, 2.633, 6.32], [7.443, 4.474, 10.205], [3.638, 3.085, 10.806], [2.081, 8.043, 5.625], [0.166, 2.857, 7.222], [4.703, 9.292, 6.215], [3.572, 4.636, 10.162], [6.062, 10.117, 6.727], [10.09, 9.16, 5.315], [8.138, 1.339, 14.941], [6.029, 2.026, 8.842], [9.326, 0.258, 14.925], [9.2, 10.286, 6.091], [0.896, 9.398, 9.513], [1.294, 3.672, 9.688], [0.867, 9.674, 11.103], [9.614, 5.577, 7.753], [9.979, 0.104, 11.367], [1.149, 4.892, 13.65], [9.713, 2.053, 9.558], [6.267, 6.156, 8.281], [1.135, 8.244, 16.392], [4.55, 5.86, 6.372], [2.009, 0.081, 11.736], [10.116, 6.56, 5.385], [7.469, 5.895, 6.065], [5.995, 3.833, 6.842], [8.076, 2.392, 7.3], [6.193, 0.563, 9.531], [2.14, 6.059, 14.374], [9.087, 5.544, 6.176], [8.979, 1.236, 10.724], [3.85, 4.76, 8.543], [1.155, 8.139, 11.727], [3.716, 7.453, 15.858], [5.036, 5.237, 10.676], [1.207, 6.57, 11.193], [6.465, 2.39, 7.324], [4.734, 5.395, 14.213], [0.248, 6.58, 9.905], [3.703, 6.653, 14.46], [4.812, 10.039, 17.745], [8.186, 0.365, 19.535], [4.689, 0.602, 21.675], [8.181, 1.864, 23.254], [7.334, 7.181, 14.177], [1.047, 6.19, 19.552], [2.933, 3.69, 18.085], [6.427, 3.015, 23.683], [1.558, 2.562, 19.064], [6.315, 8.348, 18.133], [9.927, 4.45, 22.152], [6.857, 1.548, 18.528], [4.688, 5.852, 21.67], [9.934, 0.573, 23.628], [1.177, 0.607, 21.671], [4.683, 7.111, 23.251], [1.142, 4.946, 17.909], [4.352, 7.665, 18.498], [9.936, 8.265, 23.681], [8.184, 8.58, 21.868], [4.686, 8.579, 21.863], [8.158, 9.347, 18.278], [8.245, 4.167, 17.989], [4.682, 1.864, 23.254], [6.402, 4.582, 19.948], [4.866, 6.045, 19.525], [4.422, 2.437, 18.821], [6.252, 3.464, 17.999], [6.351, 9.946, 20.044], [1.178, 1.865, 23.253], [6.724, 8.871, 16.104], [1.178, 3.331, 21.862], [1.18, 7.115, 23.248], [9.837, 10.437, 16.468], [10.363, 4.702, 14.591], [10.119, 3.4, 18.365], [6.437, 0.574, 23.626], [4.68, 3.326, 21.859], [2.93, 5.822, 23.613], [9.934, 9.702, 22.155], [8.176, 5.857, 21.671], [2.929, 4.445, 22.149], [8.178, 3.33, 21.864], [1.172, 5.855, 21.668], [6.547, 7.253, 20.004], [4.63, 4.805, 17.879], [1.665, 7.885, 18.792], [10.225, 8.783, 17.733], [2.952, 10.334, 20.022], [2.931, 8.262, 23.679], [9.672, 1.757, 19.405], [4.741, 0.576, 19.448], [9.936, 4.755, 20.035], [6.431, 5.822, 23.627], [0.25, 0.822, 14.327], [6.431, 8.264, 23.685], [2.931, 8.765, 17.155], [6.436, 9.697, 22.157], [8.189, 0.607, 21.673], [1.095, 0.704, 19.625], [8.038, 5.931, 19.383], [6.429, 4.449, 22.154], [2.931, 5.096, 19.912], [9.928, 3.016, 23.681], [2.931, 0.573, 23.622], [8.182, 7.112, 23.255], [2.93, 3.014, 23.679], [1.408, 10.391, 17.837], [10.063, 9.817, 19.948], [1.183, 8.582, 21.857], [9.927, 5.823, 23.624], [2.934, 9.698, 22.154], [6.411, 0.676, 16.255], [9.721, 7.025, 18.862], [4.301, 7.633, 13.273], [1.285, 1.107, 16.068], [6.084, 2.965, 16.127], [6.076, 2.702, 11.705], [0.385, 6.228, 16.064], [7.301, 4.612, 12.889], [6.14, 6.388, 12.885], [8.474, 3.511, 15.06], [3.276, 9.838, 13.381], [1.534, 2.312, 11.651], [10.369, 2.634, 16.606], [0.573, 5.614, 12.309], [4.077, 3.232, 14.568], [2.695, 2.711, 16.371], [2.045, 3.599, 13.395], [8.71, 9.375, 14.324]]}, "structure_after_r2SCAN": {"cell_angstrom": [10.5, 10.5, 29.0], "elements": "O O Si O O O O Si Si O O Si O O O Si O O Si Si Si O O Si O O O Si O O Si Si O O O O O Si Si O O O Si Si O O Si O O Si O O O O O O O O O Si O Si Si O O O O Si Si O O Si O Hf O Hf O Hf Hf O O Hf Hf O O O O Hf O O O O O O O Hf O Hf O Hf O Hf O O Hf O O Hf O O O Hf O Hf O O O O O Hf O O O Hf O O O O Hf Hf O Hf Hf Hf O O O Hf O O O O O Hf Ca O O Zr O O Ca O Zr Ca Ca Ca O O Ca O O O", "tags": "011101000101001110010010000011001100010010101110111010100001101011110111112211121121222211222112111112122111222222221111121112121221121222211222111111111111111111", "positions_angstrom": [[2.293, 9.936, 7.291], [7.632, 0.467, 10.293], [8.075, 8.725, 14.911], [2.701, 5.928, 10.723], [10.026, 10.475, 7.496], [2.953, 10.814, 15.314], [7.614, 9.796, 6.187], [3.198, 8.731, 6.697], [0.568, 2.601, 8.764], [4.196, 1.695, 12.934], [9.346, 1.275, 5.399], [4.746, 2.071, 11.481], [1.461, 1.271, 8.772], [9.196, 4.045, 5.531], [8.677, 2.533, 11.691], [6.521, 5.789, 9.861], [9.194, 8.212, 15.964], [6.15, 9.936, 8.343], [1.002, 10.329, 8.191], [7.503, 3.68, 11.545], [3.392, 6.002, 7.573], [3.493, 7.612, 7.85], [6.954, 7.023, 17.444], [0.441, 7.893, 5.896], [5.853, 1.203, 6.381], [0.282, 7.858, 7.538], [1.754, 5.787, 7.64], [6.083, 5.442, 6.838], [6.94, 6.993, 10.858], [5.006, 0.659, 10.648], [0.398, 6.431, 8.348], [9.341, 2.633, 6.32], [7.52, 4.504, 10.122], [3.688, 3.188, 10.807], [2.081, 8.043, 5.625], [0.166, 2.857, 7.222], [4.703, 9.292, 6.215], [3.68, 4.728, 10.17], [6.062, 10.117, 6.727], [10.09, 9.16, 5.315], [8.228, 1.8, 14.619], [6.029, 2.026, 8.842], [9.432, 0.749, 14.511], [9.2, 10.286, 6.091], [0.946, 9.396, 9.512], [1.217, 3.655, 9.746], [0.928, 9.707, 11.094], [9.614, 5.577, 7.753], [10.037, 0.139, 11.327], [1.29, 5.047, 13.61], [9.679, 2.006, 9.463], [6.267, 6.156, 8.281], [1.25, 8.781, 16.083], [4.55, 5.86, 6.372], [2.073, 0.119, 11.717], [10.116, 6.56, 5.385], [7.469, 5.895, 6.065], [5.995, 3.833, 6.842], [8.076, 2.392, 7.3], [6.21, 0.568, 9.532], [2.317, 6.282, 14.16], [9.087, 5.544, 6.176], [9.004, 1.24, 10.68], [3.85, 4.76, 8.543], [1.193, 8.166, 11.717], [3.77, 8.02, 15.432], [5.137, 5.336, 10.67], [1.268, 6.617, 11.148], [6.465, 2.39, 7.324], [4.91, 5.71, 14.146], [0.268, 6.607, 9.898], [3.848, 6.957, 14.216], [4.976, 10.647, 17.409], [8.312, 1.012, 19.181], [4.819, 1.303, 21.312], [8.311, 2.565, 22.891], [7.518, 7.547, 13.926], [1.175, 6.806, 19.188], [3.046, 4.279, 17.769], [6.557, 3.716, 23.32], [1.684, 3.216, 18.811], [6.44, 8.964, 17.777], [10.057, 5.15, 21.789], [6.97, 2.188, 18.215], [4.818, 6.553, 21.307], [10.064, 1.274, 23.265], [1.308, 1.308, 21.308], [4.813, 7.812, 22.888], [1.268, 5.548, 17.544], [4.478, 8.266, 18.103], [10.066, 8.966, 23.318], [8.314, 9.281, 21.505], [4.816, 9.28, 21.5], [8.256, 10.044, 17.857], [8.386, 4.773, 17.614], [4.812, 2.565, 22.891], [6.54, 5.221, 19.597], [5.002, 6.667, 19.138], [4.566, 3.081, 18.527], [6.372, 4.087, 17.661], [6.49, 10.588, 19.7], [1.308, 2.565, 22.89], [6.808, 9.379, 15.718], [1.308, 4.032, 21.498], [1.31, 7.816, 22.885], [10.035, 10.93, 16.008], [10.512, 5.03, 14.569], [10.259, 4.008, 18.019], [6.568, 1.274, 23.263], [4.811, 4.027, 21.496], [3.06, 6.523, 23.25], [10.064, 10.402, 21.792], [8.307, 6.558, 21.308], [3.059, 5.146, 21.786], [8.308, 4.031, 21.5], [1.302, 6.556, 21.305], [6.694, 7.91, 19.624], [4.739, 5.402, 17.519], [1.793, 8.507, 18.473], [10.34, 9.396, 17.396], [3.087, 10.977, 19.659], [3.061, 8.963, 23.316], [9.796, 2.396, 19.085], [4.881, 1.211, 19.098], [10.054, 5.398, 19.678], [6.562, 6.523, 23.264], [0.309, 1.401, 13.882], [6.561, 8.964, 23.322], [3.031, 9.334, 16.817], [6.567, 10.398, 21.794], [8.319, 1.307, 21.31], [1.224, 1.335, 19.248], [8.171, 6.551, 19.028], [6.56, 5.15, 21.791], [3.064, 5.747, 19.558], [10.059, 3.717, 23.318], [3.061, 1.274, 23.259], [8.313, 7.813, 22.892], [3.06, 3.714, 23.316], [1.528, 11.0, 17.473], [10.177, 10.456, 19.578], [1.313, 9.282, 21.494], [10.058, 6.524, 23.26], [3.064, 10.398, 21.791], [6.545, 1.201, 15.936], [9.839, 7.65, 18.511], [4.48, 7.794, 12.938], [1.411, 1.662, 15.638], [6.237, 3.478, 15.822], [6.142, 2.826, 11.662], [0.447, 6.827, 15.695], [7.439, 4.753, 12.78], [6.31, 6.603, 12.732], [8.53, 3.973, 14.834], [3.551, 10.007, 13.237], [1.481, 2.35, 11.724], [10.514, 3.045, 16.372], [0.662, 5.606, 12.224], [4.277, 3.536, 14.374], [2.848, 3.193, 16.142], [2.122, 3.699, 13.44], [8.8, 9.848, 13.946]]}, "run_times": ["melt and quench of 2 cells with the learned potential PET-MAD, 64 runs (162 atoms): 1,955 to 5,903 s each on 4 vCPUs (AMD EPYC, Intel Xeon).", "r²SCAN relaxation, 127 runs (162 atoms): 81 to 926 s each on 16 vCPUs (AMD EPYC, Intel Xeon).", "HSE06 single point, 4 runs (162 atoms): 489 to 983 s each on 16 vCPUs (AMD EPYC, Intel Xeon)."]}